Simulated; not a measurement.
{"formula": "Cu2GeO3", "space_group": "Cc", "property": "band gap under pressure", "method": {"name": "r²SCAN, from cells of slightly less and more volume with the shape and atoms relaxed, at 0 K", "program": "dft", "known_error": "In our tests of r²SCAN on nine mostly stiff crystals without moments, the gap's dE/d ln V was on average 1.0 eV from the measured one and its dE/dP 7 meV per GPa, though a soft crystal's error per GPa can be many times that."}, "notes": ["The remaining notes are on the crystal's structure and ground state.", "r²SCAN binds monovalent Cu in oxides too weakly against divalent Cu and the metal, by about 0.1 eV for each Cu atom in our test against measurement. So it makes Cu₂O unstable against CuO and Cu, though the real one is stable.", "r²SCAN puts Cu's and Ag's filled d levels too high, so such a compound's gap is typically 0.8 to 1.5 eV too narrow, and can close."], "caution": "Some of these results are doubtful; see the notes after them.", "structure": {"cell": {"a": 5.486, "b": 10.647, "c": 5.364, "beta": 107.81}, "sites": [["Cu", "4a", 0, 0.1282, 0], ["Cu", "4a", 0.1721, 0.197, 0.6086], ["Ge", "4a", 0.556, 0.0827, 0.4561], ["O", "4a", 0.1832, 0.4618, 0.2957], ["O", "4a", 0.2072, 0.2769, 0.9268], ["O", "4a", 0.2228, 0.0807, 0.3657]], "relaxed_in": "r²SCAN", "starting_structure": "a calculated one from the Open Quantum Materials Database"}, "values": {"gap_slope_with_pressure_meV_per_GPa": 16.6, "gap_slope_with_log_volume_eV": -1.2, "least_direct_gap_slope_with_log_volume_eV": -0.94, "hydrostatic_bulk_modulus_GPa": 72.6}, "ground_state": {"method": "r²SCAN", "program": "dft", "energy_above_hull_meV_per_atom": 182, "band_gap_eV": 0.34, "magnetic_order": "none"}, "notes_on_the_results": {"notes": ["With 1% less and more volume (steps of 0.01 in ln V), and the shape and atoms relaxed, the pressure changes by +0.75 and −0.71 GPa, which is a bulk modulus of 72.6 GPa. Each 1% of volume changes a by 0.69%, b by 0.39% and c by 0.04%, and the angles too.", "The r²SCAN gap changes by +11 meV when squeezed and by −13 meV when stretched, so dE/d ln V is −1.20 eV and dE/dP is 16.6 meV per GPa.", "The least direct gap changes by +8 meV when squeezed and by −11 meV when stretched, so its dE/d ln V is −0.94 eV and its dE/dP is 13.0 meV per GPa.", "A slope of under 1 eV in the volume is within the method's error, so even its sign is unsure.", "The remaining notes are on the crystal's structure and ground state.", "The crystal's relaxation moved far from the starting structure.", "Another structure of this formula, one built by analogy in space group P2_12_12_1, lies 12 meV per atom below the crystal."]}, "run_times": {"this_property": ["r²SCAN relaxation in a fixed cell, 9 runs (12 atoms, 270 k-points): from 14 s (1 step) to 47 s (6 steps) on 16 vCPUs (AMD EPYC), summing to 4.0 min.", "r²SCAN single point with band energies, 3 runs (12 atoms, bands at 81 k-points): from 9 s (192 k-points) to 14 s (160 k-points) on 16 vCPUs (AMD EPYC), summing to 37 s.", "Together these used 74 vCPU-minutes."]}}